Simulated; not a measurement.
{"formula": "Mn2CoGe", "space_group": "Imm2", "property": "thermal expansion", "method": {"name": "the quasi-harmonic approximation to first order (Grüneisen's relation), by finite displacements in r²SCAN", "program": "The DFT code for the forces and stresses, with our own scripts for the phonons and their sums", "known_error": "In our test of r²SCAN on 24 metals, mostly elements, which left out unsettled results, the mean coefficient near 300 K was typically 10% from the measured one, and nine in ten were within 27%."}, "notes": ["Wavevectors q are in the reciprocal axes of the conventional cell.", "The remaining notes are on the crystal's structure and ground state.", "r²SCAN puts the magnetic metals Cr, Fe and Co too low in energy beside many of their compounds, so one that has been made can seem unstable, most of all where that element is among its competing phases.", "r²SCAN can give a metal moments that are too large, or that the real one lacks, and can choose the wrong order.", "r²SCAN's large moments on Mn made several metals' volumes over 5% too large in our tests."], "caution": "The crystal's structure or ground state is in some doubt; see the notes after the results.", "structure": {"cell": {"a": 3.331, "b": 3.972, "c": 7.922}, "sites": [["Mn", "2a", 0, 0, 0], ["Mn", "2b", 0, 0.5, 0.2505], ["Co", "2a", 0, 0, 0.5023], ["Ge", "2b", 0, 0.5, 0.7566]], "relaxed_in": "r²SCAN", "starting_structure": "a calculated one from the Materials Project"}, "values": {"mean_linear_expansion_at_300_K_1e-6_per_K": null}, "ground_state": {"method": "r²SCAN", "program": "dft", "energy_above_hull_meV_per_atom": 92, "magnetic_order": "antiferromagnetic"}, "notes_on_the_results": {"notes": ["The expansion isn't settled, since its modes vary too much over the zone: a set of wavevectors and a finer one give mean linear coefficients of 14.8 and 14.5 × 10⁻⁶/K, and differ by up to 26.6 along an axis. The numbers that follow may be far off, and aren't counted as results. The phonons are frozen waves at 8 special wavevectors, in supercells of up to 24 atoms, with the crystal pulled and pushed by up to 0.8%. As a check, a set that samples the zone more coarsely (4 special wavevectors, in supercells of up to 16 atoms) gives a mean coefficient of 14.8 × 10⁻⁶/K and a mean Grüneisen parameter of 1.62, both at 300 K. Along an axis the two sets' coefficients differ by up to 26.6 × 10⁻⁶/K. Both sets were chosen from the lattice alone, since none of the learned potentials could guide the choice.", "At 300 K the mean linear coefficient is 14.5 × 10⁻⁶/K: 26.8 along a, 7.5 along b and 9.0 along c. The mean coefficient is 9.2 at 100 K, 13.4 at 200 K, 14.9 at 400 K, 15.1 at 500 K and 15.2 at 700 K. By 1000 K its length along an axis has changed by over 1.7%, beyond which this first-order theory isn't trusted. At face value, and if the crystal stays solid, it gives 15.2 at 1000 K, 15.2 at 1300 K and an average of 15.1 from 300 to 1000 K, which isn't counted as a result. The modes and the stiffness are kept as at 0 K, so above 300 K a real crystal's coefficient usually rises further than these do.", "At 300 K the coefficient is the mean Grüneisen parameter, 1.58, times the heat capacity, 2.99 J/(K cm³), over three times the bulk modulus, 109.0 GPa by Reuss's bound, all at the volume that zero-point motion gives at 0 K. The first two multiply to the thermal pressure coefficient, by which the pressure rises at fixed volume: 4.73 MPa/K. The full quasi-harmonic approximation, which lets the crystal soften as it swells, gives 16.0 × 10⁻⁶/K, which is no surer. Here the full approximation takes each frequency as a straight line in the strain. In our test on seven cubic crystals, a fifth to a third of its rise over the first-order value came from that simplification.", "The lowest third of the modes, at 113 cm⁻¹ on average and with 39% of their kinetic energy on Mn, have a Grüneisen parameter of 1.58, and add 4.9 × 10⁻⁶/K to the mean coefficient. For the middle third (179 cm⁻¹, 45% on Mn) those are 1.54 and 4.6, and for the highest (239 cm⁻¹, 67% on Mn) 1.72 and 5.0. In the coarser set of wavevectors the parameters differ from these by up to 0.06, and the frequencies by up to 1%. The electrons add −0.1 × 10⁻⁶/K to the mean coefficient. No mode at these wavevectors has a negative Grüneisen parameter.", "If the cell were held, the thermal pressure would grow by 5.09 along a, 4.59 along b and 4.71 along c, in MPa/K. The compliances that turn that into strain, at the volume of 0 K, are S₁₁ = 43.5, S₂₂ = 15.4, S₃₃ = 16.0, S₁₂ = −20.7, S₁₃ = −21.1 and S₂₃ = 8.95 per TPa.", "Zero-point motion changes the static crystal's volume by +0.59%, and warming to 300 K by a further +0.89%, which makes 13.30 Å³ per atom. That takes the bulk modulus from the static crystal's 113.4 GPa to 102.3. The heat capacity at 300 K is 23.7 J/(K·mol of atoms) at constant volume, and 24.2 at constant pressure. Of each, 0.4 is the electrons'.", "The calculated modes' frequencies follow, in cm⁻¹ at the volume of 0 K, with each one's Grüneisen parameter under an even pressure in brackets. At q = (0, 0, 1/3), which stands for 7.4% of the zone: 36 (1.80), 43 (2.11), 68 (1.74), 138 (2.07), 157 (1.77), 162 (1.41), 203 (1.74), 206 (1.47), 234 (1.55), 239 (1.81), 261 (1.73), 261 (1.59). At the zone-boundary point q = (0, 0, 1), which stands for 3.7% of the zone: 91 (1.82), 108 (2.07), 119 (1.46), 126 (1.83), 127 (2.11), 179 (1.83), 186 (1.59), 194 (1.55), 214 (1.27), 222 (1.46), 248 (1.87), 268 (1.69). At q = (0, 1/3, 0), which stands for 7.4% of the zone: 65 (1.78), 99 (1.52), 126 (2.07), 156 (1.87), 171 (1.37), 178 (1.60), 186 (1.44), 199 (1.91), 212 (1.66), 228 (1.71), 238 (1.65), 257 (1.60). At q = (0, 1/3, 2/3), which stands for 14.8% of the zone: 110 (1.68), 119 (1.75), 126 (1.77), 150 (1.72), 164 (1.58), 165 (1.74), 179 (1.70), 204 (1.41), 211 (1.82), 229 (1.80), 234 (1.60), 248 (1.57). At q = (1/3, 0, 0), which stands for 7.4% of the zone: 100 (1.71), 113 (1.53), 125 (2.01), 128 (0.84), 162 (1.33), 173 (2.04), 178 (1.50), 220 (1.66), 223 (1.88), 224 (1.58), 238 (1.64), 252 (1.71). At q = (1/3, 0, 2/3), which stands for 14.8% of the zone: 75 (0.94), 128 (1.89), 135 (1.52), 151 (1.59), 166 (1.86), 177 (1.41), 186 (1.87), 199 (1.48), 208 (1.59), 237 (1.72), 239 (1.72), 242 (1.66). At q = (1/3, 1/3, 1/3), which stands for 29.6% of the zone: 67 (1.56), 117 (1.56), 124 (1.25), 135 (1.47), 157 (1.28), 173 (1.48), 183 (1.33), 201 (1.68), 214 (1.74), 242 (1.88), 248 (1.79), 272 (1.70). At q = (1/3, 1/3, 1), which stands for 14.8% of the zone: 90 (0.82), 96 (2.31), 136 (1.23), 147 (1.56), 156 (1.30), 167 (1.05), 171 (1.76), 197 (1.52), 229 (1.86), 236 (1.89), 256 (1.77), 260 (1.66).", "In DFT the crystal has no imaginary mode at the wavevectors that were calculated for these numbers, at the volume that it has at rest. The electrons are smeared by 0.25 eV, which can hide an instability that comes from states near the Fermi level. But in the learned potential PET-OMat, which relaxes the structure in place of DFT, the crystal doesn't keep its structure. None of the distortions that DFT tried, which a separate search in learned potentials chose and which were frozen in with nothing relaxed, lowers its energy by as much as 0.3 meV per atom. If it has a very soft mode after all, so few wavevectors miss what that adds. In a metal the axes are much less sure than their mean. Left out are defects, melting and other changes of phase, and any anharmonicity beyond the modes' shift with strain. The spins are held in their order of 0 K at every temperature, so the change of volume as that order is lost, as in Invar, is left out too, as is their heat capacity. In our test the first-order coefficient in plain r²SCAN was 15% too low for Ti, and 11% for Cu. Heat's excitation of an ion's low-lying d or f levels isn't calculated, so where such levels are unequally filled the axes can be far off.", "A separate calculation of its harmonic spectrum, by frozen waves, found no imaginary mode at its own wavevectors.", "The remaining notes are on the crystal's structure and ground state.", "The crystal's relaxation began in space group F-43m with 4 atoms in the primitive cell, and didn't keep that symmetry.", "Against the structure on which the magnetic orders were first compared, the lowest one's relaxation strains the crystal by up to 28.0%."]}, "run_times": {"this_property": ["The learned potential PET-OMat, relaxation (4 atoms): 18 s on 4 vCPUs (AMD EPYC).", "The learned potential PET-OMat, search for soft phonons and shears in small supercells, with nothing relaxed (8-atom unit cell, 25 irreducible q-points): 51 s on 4 vCPUs (AMD EPYC).", "The learned potential PET-MAD, search for soft phonons and shears in small supercells, with nothing relaxed (8-atom unit cell, 25 irreducible q-points): 72 s on 4 vCPUs (AMD EPYC).", "r²SCAN single point, 417 runs (spin-polarised): from 12 s (8 atoms, 1,200 k-points) to 2.5 min (24 atoms, 112 k-points) on 16 vCPUs, summing to 6.9 h.", "Together these used 110 vCPU-hours."]}}